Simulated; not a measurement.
{"formula": "C7H7BrN2O", "space_group": "P2_1", "property": "electric field gradients and quadrupole couplings", "method": {"name": "r²SCAN+rVV10", "program": "dft", "known_error": "In our tests on 74 crystals, 83 quadrupole couplings of various elements lay typically 10% from the measured ones, and within 25% four times in five, though small ones can be far off."}, "notes": ["The gradients are for atoms at rest. Vzz is the tensor's principal value of largest size. A coupling is the size of eQVzz/h, for the isotope's tabulated quadrupole moment Q (Stone, IAEA, INDC(NDS)-0833, 2021). A site's number counts its element's sites in the structure's order.", "Our tests had no ²H, and no ¹⁴N in a molecule. Where water or a CH₃, NH₃ or NH₄ group turns, a measured coupling is an average, and can be far smaller.", "The remaining notes are on the crystal's structure and ground state.", "In a crystal of molecules, the gap in r²SCAN+rVV10 was typically 35 to 45% narrower than by G₀W₀ in our tests."], "caution": "Some of these results are doubtful; see the notes after them.", "values": {"sites": {"C1": {"Vzz_1e21_V_per_m2": 2.5, "asymmetry": 0.15}, "C2": {"Vzz_1e21_V_per_m2": 2.41, "asymmetry": 0.11}, "C3": {"Vzz_1e21_V_per_m2": -3.32, "asymmetry": 0.78}, "C4": {"Vzz_1e21_V_per_m2": 2.65, "asymmetry": 0.25}, "C5": {"Vzz_1e21_V_per_m2": -2.88, "asymmetry": 0.07}, "C6": {"Vzz_1e21_V_per_m2": 2.69, "asymmetry": 0.2}, "C7": {"Vzz_1e21_V_per_m2": 2.5, "asymmetry": 0.13}, "H1": {"Vzz_1e21_V_per_m2": 2.9, "asymmetry": 0.07, "isotope": "2H", "quadrupole_coupling_size_MHz": 0.2, "highest_NQR_line_MHz": 0.154}, "H2": {"Vzz_1e21_V_per_m2": 2.93, "asymmetry": 0.07, "isotope": "2H", "quadrupole_coupling_size_MHz": 0.202, "highest_NQR_line_MHz": 0.155}, "H3": {"Vzz_1e21_V_per_m2": 3.27, "asymmetry": 0.19, "isotope": "2H", "quadrupole_coupling_size_MHz": 0.226, "highest_NQR_line_MHz": 0.18}, "H4": {"Vzz_1e21_V_per_m2": 3.21, "asymmetry": 0.22, "isotope": "2H", "quadrupole_coupling_size_MHz": 0.222, "highest_NQR_line_MHz": 0.178}, "H5": {"Vzz_1e21_V_per_m2": 2.84, "asymmetry": 0.08, "isotope": "2H", "quadrupole_coupling_size_MHz": 0.196, "highest_NQR_line_MHz": 0.151}, "H6": {"Vzz_1e21_V_per_m2": 3.37, "asymmetry": 0.19, "isotope": "2H", "quadrupole_coupling_size_MHz": 0.233, "highest_NQR_line_MHz": 0.186}, "H7": {"Vzz_1e21_V_per_m2": 2.85, "asymmetry": 0.07, "isotope": "2H", "quadrupole_coupling_size_MHz": 0.197, "highest_NQR_line_MHz": 0.151}, "O": {"Vzz_1e21_V_per_m2": -12.3, "asymmetry": 0.96, "isotope": "17O", "quadrupole_coupling_size_MHz": 7.64, "highest_NQR_line_MHz": 2.03}, "N1": {"Vzz_1e21_V_per_m2": -7.76, "asymmetry": 0.32, "isotope": "14N", "quadrupole_coupling_size_MHz": 3.83, "highest_NQR_line_MHz": 3.18}, "N2": {"Vzz_1e21_V_per_m2": -8.96, "asymmetry": 0.26, "isotope": "14N", "quadrupole_coupling_size_MHz": 4.43, "highest_NQR_line_MHz": 3.61}, "Br": {"Vzz_1e21_V_per_m2": 73.0, "asymmetry": 0.05, "Vzz_axis": "towards a neighbouring C", "isotope": "79Br", "quadrupole_coupling_size_MHz": 545, "highest_NQR_line_MHz": 273}}}, "structure": {"cell": {"a": 4.577, "b": 5.312, "c": 15.518, "beta": 96.89}, "sites": [["C", "2a", -0.001, 0, 0.2569], ["C", "2a", 0.0784, 0.8376, 0.1936], ["C", "2a", 0.1482, 0.9889, 0.3401], ["C", "2a", 0.2214, 0.3655, 0.0922], ["C", "2a", 0.3041, 0.6633, 0.2141], ["C", "2a", 0.3737, 0.8177, 0.3617], ["C", "2a", 0.4499, 0.6543, 0.2983], ["H", "2a", -0.0326, 0.8499, 0.128], ["H", "2a", 0.1776, 0.6339, 0.7589], ["H", "2a", 0.2355, 0.0995, 0.9985], ["H", "2a", 0.3793, 0.9734, 0.8472], ["H", "2a", 0.3752, 0.0187, 0.6854], ["H", "2a", 0.4196, 0.7073, 0.954], ["H", "2a", 0.4877, 0.8094, 0.4269], ["O", "2a", 0.0533, 0.8766, 0.9129], ["N", "2a", 0.358, 0.2194, 0.0389], ["N", "2a", 0.4003, 0.5019, 0.1513], ["Br", "2a", 0.0425, 0.2144, 0.4264]], "relaxed_in": "r²SCAN+rVV10", "starting_structure": "a measured one from the Crystallography Open Database"}, "ground_state": {"method": "r²SCAN+rVV10", "program": "dft", "energy_above_hull_meV_per_atom": 225, "magnetic_order": "none"}, "notes_on_the_results": {"notes": ["Among the atoms of Br, Vzz lies along 2 different directions.", "By Löwdin's projections, Br's p orbital along the axis of Vzz holds 1.21 electrons, and the two across it 1.94 each on average. These counts move charge from anions to cations, so they compare only between sites with like neighbours, and to about 0.03 electron. In our tests such counts followed large changes of a gradient, but not always those of about 10%.", "Where the asymmetry is near 1, Vzz's sign and axis say little."]}, "run_times": {"this_property": ["r²SCAN+rVV10 single point with electric field gradients (36 atoms, 112 k-points): 12 s on 16 vCPUs (AMD EPYC).", "r²SCAN+rVV10 single point (36 atoms, 112 k-points): 34 s on 16 vCPUs (Intel Xeon).", "Together these used 12 vCPU-minutes."]}}